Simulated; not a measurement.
{"series": "Knocking atoms off bare W(110), then modified (added H: 24 in the cell, or 28.3 per nm²), along the normal", "what_changes": "the kicked atoms", "about": "These values are gathered from the members' own records, and the series may have further members that aren't given here. A pair of members is compared in the methods that have both. The methods disagree on it if two put it in opposite orders, each by more than any stated margin, and it's otherwise too close to tell if one is within that margin. Signs are counted likewise. A percentage is null where the mean size is within the margin. Agreement between methods doesn't show that they're right.", "quantities": [{"quantity": "the least kick that takes it off, in eV", "methods_and_checks": ["Molecular dynamics in r²SCAN in VASP, on few k-points, with each threshold found to within 3%. Where surfaces are compared, each has one site, chosen for its few bonds to the host, and beside a foreign atom if any is. It needn't be the easiest site. A group's atoms all get the same velocity, and the threshold for a recoil of just one of them could be quite different. A sample was searched again in other functionals. Three thresholds in r²SCAN were checked against electron-beam damage. A threshold's largest part is the energy to free an atom, which was checked by 24 elements' cohesive energies, without zero-point or spin–orbit terms. In r²SCAN those are a mean of 0.36 eV (6%) off, and the differences between elements 0.51 eV (25%), of which 94% have the right sign. The three thresholds meet the marks that were set beforehand, but those differences miss theirs, of 20%, so a comparison between elemental solids is rough."], "members": [{"member": "H from atom 80, with 1 bond to W", "r²SCAN": 2.5}, {"member": "WH from atom 38, with 14 bonds to H and W", "note": "WH₄ leaves. It probably has to squeeze past another atom.", "r²SCAN": 11.0}]}, {"quantity": "the frozen removal energy, in eV", "methods_and_checks": ["In VASP, on few k-points. The energy to take the kicked atoms far away with every atom frozen, theirs and the slab's, as single points on the r²SCAN structure. The slab and the free atoms are each neutral, and each the lowest that a few starting spins led to. The other methods start from r²SCAN's electronic states, and only rVV10 has long-range dispersion. Nothing relaxes, so it's more than a desorption energy. It can't be measured."], "members": [{"member": "H from atom 80, with 1 bond to W", "r²SCAN": 2.47, "r²SCAN+rVV10": 2.51, "PBEsol": 2.62, "RPBE": 2.26}, {"member": "WH from atom 38, with 14 bonds to H and W", "r²SCAN": 10.15, "r²SCAN+rVV10": 10.58, "PBEsol": 11.45, "RPBE": 9.21}], "agreement": {"margin": 0.1, "all methods": {"on_each_member's_sign": {"agree": 2, "disagree": 0}, "on_each_pair's_order": {"agree": 1, "disagree": 0}}, "r²SCAN+rVV10 against r²SCAN": {"on_each_member's_sign": {"agree": 2, "disagree": 0}, "on_each_pair's_order": {"agree": 1, "disagree": 0}, "mean_difference": 0.235, "mean_absolute_difference_as_percent_of_the_mean_size": 3.7, "mean_absolute_difference_in_changes_between_members_as_percent_of_their_mean_size": 5.1}, "PBEsol against r²SCAN": {"on_each_member's_sign": {"agree": 2, "disagree": 0}, "on_each_pair's_order": {"agree": 1, "disagree": 0}, "mean_difference": 0.725, "mean_absolute_difference_as_percent_of_the_mean_size": 11.5, "mean_absolute_difference_in_changes_between_members_as_percent_of_their_mean_size": 15.0}, "RPBE against r²SCAN": {"on_each_member's_sign": {"agree": 2, "disagree": 0}, "on_each_pair's_order": {"agree": 1, "disagree": 0}, "mean_difference": -0.575, "mean_absolute_difference_as_percent_of_the_mean_size": 9.1, "mean_absolute_difference_in_changes_between_members_as_percent_of_their_mean_size": 9.5}}}]}